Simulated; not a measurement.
{"formula": "Mn2PtBr8", "space_group": "C2/m", "property": "magnetic ground state among collinear orders", "method": {"name": "r²SCAN+U+rVV10 (U = 1.7 eV on Mn)", "program": "dft", "known_error": "On oxides and halides with a U in our tests, it told rightly whether a magnet has a net moment or is an antiferromagnet in 158 of 184, missed measured ordered moments by 0.3 μB on average, and gave an order to 10 of 11 that really have none. Its competing phases and elements may have used any of our builds. Put on one zero, their energies agreed within 0.13 meV per atom in nine of ten, but about one magnetic run in fifty ended in another state."}, "notes": ["The moments are spins alone, and a site's is that within a sphere whose radius is about 0.4 of its atom's shortest bond.", "The values with spin–orbit coupling rest on a further run, with no atom moved and the spins started along c. All the others leave it out.", "In our tests on five chlorides and bromides, the gap in r²SCAN with a U was up to 1.5 eV too narrow."], "caution": "Some of these results are doubtful; see the notes after them.", "values": {"magnetic_order": "antiferromagnetic", "kind_of_order_is_decided_in_this_method": true, "net_moment_μB_per_formula_unit": 0.0, "site_moments_μB": {"Mn": [4.38, -4.38]}, "with_spin_orbit": {"sizes_of_spin_moments_μB": {"Mn": 4.38}}, "without_it_on_the_same_k_points": {"sizes_of_spin_moments_μB": {"Mn": 4.38}}, "list_of_orders": [{"order": "the ground state's order (spins opposed in all of the Mn–Mn pairs at 4.25 Å, half at 4.44 Å and none at 6.64 Å)", "energy_meV_per_magnetic_atom": -3.3}, {"order": "spins opposed in all of the Mn–Mn pairs at 4.25 Å, all at 4.44 Å and none at 6.64 Å", "energy_meV_per_magnetic_atom": -2.9}, {"order": "spins opposed in none of the Mn–Mn pairs at 4.25 Å, half at 4.44 Å and all at 6.64 Å", "energy_meV_per_magnetic_atom": -2.6}, {"order": "spins opposed in all of the Mn–Mn pairs at 4.25 Å, none at 4.44 Å and none at 6.64 Å", "energy_meV_per_magnetic_atom": -2.5}, {"order": "parallel spins", "energy_meV_per_magnetic_atom": 0}]}, "structure": {"cell": {"a": 13.706, "b": 7.131, "c": 6.643, "beta": 92.14}, "sites": [["Mn", "4i", 0.1538, 0, 0.4694], ["Pt", "2a", 0, 0, 0], ["Br", "4i", 0.1649, 0, 0.8539], ["Br", "4i", 0.3258, 0, 0.3884], ["Br", "8j", 0.0597, 0.2433, 0.244]], "relaxed_in": "r²SCAN+U+rVV10 (U = 1.7 eV on Mn)", "starting_structure": "a calculated one from the Alexandria database"}, "ground_state": {"method": "r²SCAN+U+rVV10", "program": "dft", "energy_above_hull_meV_per_atom": 77}, "notes_on_the_results": {"notes": ["By their coarse meshes of k-points, the list's energies can be several meV off.", "Spins are opposed in all of the Mn–Mn pairs at 4.25 Å and in half at 4.44 Å. The spins form (110) layers 1.9 to 4.4 Å apart, two up and two down.", "This is the lowest state found from 17 collinear starts. The list's distances and energies, per Mn, are from rougher runs with fewer k-points, on the structure relaxed from parallel spins. With the full k-points, and relaxed only where that promised a gain, this state lies 3.3 meV per Mn below parallel spins. Relaxing this order promised next to no gain, so its structure is the one to which the parallel start relaxed. The list leaves out further states, from −2.3 up."]}}